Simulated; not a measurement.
{"formula": "ThCoBN", "space_group": "P4/nmm", "property": "Bader charges", "method": {"name": "r²SCAN, with Bader's analysis of the density", "program": "our DFT code", "known_error": "In our tests on over 100 crystals, our DFT code's and VASP's mean charges of an element differed by 0.01 e in the median, and by about 0.3 e at most, in perchlorates, where our DFT code's match a calculation with all the electrons."}, "notes": ["A Bader charge is not an oxidation state: in a salt it's usually smaller, and in an alloy it also counts how the atoms share the space.", "Our own script averages the atoms' charges, and gives any maximum of the density on a bond between two like atoms of a non-metal or metalloid to those atoms.", "Electrons between the atoms, as in an electride, count as an atom's unless the density has a maximum there.", "The values leave out spin–orbit coupling."], "structure": {"origin_choice": 2, "cell": {"a": 3.657, "c": 7.398}, "sites": [["Th", "2c", 0.25, 0.25, 0.3125], ["Co", "2a", 0.75, 0.25, 0], ["B", "2c", 0.25, 0.25, 0.8594], ["N", "2c", 0.25, 0.25, 0.6507]], "relaxed_in": "r²SCAN", "starting_structure": "a calculated one from the Open Quantum Materials Database"}, "values": {"mean_charges_e": {"Th": 2.06, "Co": -0.26, "B": 0.22, "N": -2.02}, "mean_basin_volumes_Å3": {"Th": 18.5, "Co": 11.3, "B": 6.7, "N": 12.9}}, "ground_state": {"method": "r²SCAN", "program": "our DFT code", "energy_above_hull_meV_per_atom": 0, "magnetic_order": "none"}, "run_times": {"this_property": ["Our DFT code, r²SCAN single point with Bader charges (8 atoms, 968 k-points): 16 s on 4 vCPUs (AMD EPYC)."]}}